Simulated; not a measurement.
{"reaction": "Ti(NMe2)2(OiPr)2 → Ti(NMe2)2(OiPr) + OiPr", "what": "Loss of OiPr from bis(dimethylamido)diisopropoxotitanium as a radical, in the gas", "ligands": {"NMe2": "dimethylamido", "OiPr": "isopropoxo"}, "about": "Each species is calculated as one uncharged molecule in vacuum, in its lowest form found, whatever its form in a real solid, liquid or vapour. Molecules are chosen to fill series, and some have never been made.", "series": ["Loss of OiPr from M(NMe2)2(OiPr)2 as a radical, in the gas", "Loss of X from Ti(NMe2)2X2 as a radical, in the gas", "Loss of OiPr from Ti(OiPr)2Z2 as a radical, in the gas", "Loss of OiPr from Ti(OiPr)ₙ(NMe2)₄₋ₙ as a radical, in the gas"], "method": {"program": "The DFT code, in Gaussian basis sets, with all electrons and scalar relativity (X2C).", "structures": "Shapes, conformers and spins were searched with the learned potential OrbMol-v2. The lowest few of each spin were then relaxed in PBE0-D3(BJ), which also gave the harmonic vibrations. That used x2c-TZVPPall on C and H, and the energies' basis on other atoms.", "energies": "Single points on those structures, each with a search for lower electronic states, in x2c-TZVPPall (quadruple zeta from K on) with added diffuse functions, and with no counterpoise correction. Open shells are unrestricted, and so is a singlet where that lowers it. Each species has the spin that is lowest in ωB97M-V, which is the main method. ωB97M(2) is a double hybrid. Its second-order term can fail badly for a partly filled d shell, above all in the first row.", "CCSD(T)": "On restricted Hartree–Fock orbitals, in x2c-TZVPPall, plus MP2's change on going to x2c-QZVPPall with added diffuse functions. Hf to Hg instead have cc-pwCVTZ-PP and cc-pwCVQZ-PP, with core potentials. The valence is correlated, with any shells just under it, and the rest is frozen. It isn't extrapolated to a complete basis.", "thermal_terms": "An ideal gas at 1 bar, of rigid rotors with PBE0-D3(BJ)'s unscaled harmonic vibrations. The entropy of modes under about 100 cm⁻¹ is damped by Grimme's formula. Only one conformer counts, so entropies and free energies of floppy molecules are rough. All the methods share these terms, and the spin–orbit shift.", "charges_and_bond_orders": "Intrinsic charges and spin populations come from the DFT code's own form of intrinsic atomic orbitals, and bond orders are Wiberg–Mayer indices in similar orbitals.", "spin_orbit_coupling": "Only degenerate radicals' first-order lowering is counted, from their PBE0 orbitals, or for a free atom from the DFT code's built-in PBE atom."}, "check_against_measurements": "This reaction counts as unchecked, as the check had too few cases like it. On 30 measured transition metals' bond enthalpies (nearly all to F, Cl or methyl, and none of them to Zr or Hf), ωB97M-V is off by a mean of 18 kJ/mol (4.8%), and passes the marks that were set beforehand.", "check_of_the_search": "Of 139 random reactions that were searched again, with 2.5 times the effort and other random starts, 0 of 263 species and 2 of 32 saddles came out over 4 kJ/mol lower. The largest fall in a barrier was 41 kJ/mol (13%). The reaction enthalpies moved by a mean of 0.1 kJ/mol (0.04%). That leaves out 1 whose repeat hadn't ended.", "doubts": ["Some of these results are doubtful; see the notes after them."], "products_less_reactants": {"enthalpy_at_298_K_kJ_per_mol": {"ωB97M-V": 418.7, "PBE0-D3(BJ)": 415.0, "r²SCAN-D4": 431.7, "ωB97M(2)": 441.7, "CCSD(T)": 451.1}, "agreement": "The 5 values agree on its sign. They span 36 kJ/mol, or 9% of ωB97M-V's.", "its_parts_kJ_per_mol": {"ωB97M-V electronic energy": 429.4, "spin–orbit shift": 0.0, "PBE0-D3(BJ) zero-point energy": -11.6, "heating to 298 K": 0.9}, "PBE0-D3(BJ)_entropy_at_298_K_J_per_mol_K": 204, "ωB97M-V_Gibbs_energy_at_1_bar_kJ_per_mol": {"298 K": 358, "500 K": 314, "700 K": 271}, "D3(BJ)_dispersion's_part_of_PBE0's_value_kJ_per_mol": 25.7}, "the_broken_bond_in_PBE0-D3(BJ)": {"ligand": "OiPr", "distances_Å": {"Ti–O": 1.805}, "bond_order": 0.93, "relaxed_force_constant_N_per_m": 317, "ligand's_intrinsic_charge_e": -0.39, "ligand's_Bader_charge_e": -0.6, "electronic_energy_to_part_the_unrelaxed_fragments_kJ_per_mol": 469, "their_relaxation_afterwards_kJ_per_mol": {"the rest": -38, "the ligand": -5}}, "ceilings_on_the_rate": {"method": "A rough ceiling, as no path was searched: the equilibrium constant, times the rate at which the two products would rejoin if every collision of hard spheres 5 Å across did so, and at most kT/h. A barrier to rejoining, a change of spin or the need to line up makes the real rate lower, perhaps by powers of ten. It's the forward rate alone, in the high-pressure limit, so a small molecule at a reactor's pressure can be far slower, and a surface far faster. The rates aren't checked against measurements, and an error of 10 kJ/mol changes one 8-fold at 300 °C. The methods share their entropies, whose error can be tenfold too, and isn't in the spread.", "200 °C": {"log10_of_the_rate_per_s": {"ωB97M-V": -25.6, "PBE0-D3(BJ)": -25.2, "r²SCAN-D4": -27.0, "ωB97M(2)": -28.1, "CCSD(T)": -29.1}, "spread_across_methods_in_powers_of_ten": 4.0, "in_ωB97M-V": {"set_by": "the products' parting", "ΔH_kJ_per_mol": 417, "log10_of_the_prefactor_of_exp(−ΔH/RT)_per_s": 20.5}}, "300 °C": {"log10_of_the_rate_per_s": {"ωB97M-V": -17.5, "PBE0-D3(BJ)": -17.1, "r²SCAN-D4": -18.7, "ωB97M(2)": -19.6, "CCSD(T)": -20.4}, "spread_across_methods_in_powers_of_ten": 3.3, "in_ωB97M-V": {"set_by": "the products' parting", "ΔH_kJ_per_mol": 416, "log10_of_the_prefactor_of_exp(−ΔH/RT)_per_s": 20.5}}, "400 °C": {"log10_of_the_rate_per_s": {"ωB97M-V": -11.8, "PBE0-D3(BJ)": -11.5, "r²SCAN-D4": -12.8, "ωB97M(2)": -13.6, "CCSD(T)": -14.3}, "spread_across_methods_in_powers_of_ten": 2.8, "in_ωB97M-V": {"set_by": "the products' parting", "ΔH_kJ_per_mol": 415, "log10_of_the_prefactor_of_exp(−ΔH/RT)_per_s": 20.4}}}, "species": [{"species": "Ti(NMe2)2(OiPr)2", "name": "bis(dimethylamido)diisopropoxotitanium", "formula": "C10H26N2O2Ti", "spin": "singlet", "starts_relaxed": {"by the learned potential": 48, "by DFT, until clearly higher": 2}, "in_PBE0-D3(BJ)": {"bonds_to_the_centre": [{"ligand": "NMe2", "count": 2, "distances_Å": {"Ti–N": 1.89}, "bond_order": 0.98, "relaxed_force_constant_N_per_m": 316, "ligand's_intrinsic_charge_e": -0.3}, {"ligand": "OiPr", "count": 2, "distances_Å": {"Ti–O": 1.797}, "bond_order": 0.98, "relaxed_force_constant_N_per_m": 348, "ligand's_intrinsic_charge_e": -0.37}], "angles_degrees": {"N–Ti–N": [107], "N–Ti–O": [107, 108, 111, 112], "O–Ti–O": [113]}, "centre's_charge_e": {"intrinsic": 1.4, "Bader": 2.21}, "dipole_moment_D": 0.43, "highest_filled_level_eV": -5.83, "orbital_gap_eV": 5.31, "zero_point_energy_kJ_per_mol": 943.9, "entropy_at_298_K_J_per_mol_K": 657, "strongest_harmonic_infrared_bands_[cm⁻¹,km/mol]": [[1034, 248], [1178, 278], [1208, 243], [2966, 341], [3001, 288]], "atoms_Å": "Ti 0.000 0.000 0.000; C -0.312 -2.204 -1.825; N 0.447 -1.015 -1.530; C 1.521 -0.785 -2.459; H -0.785 -2.143 -2.816; H -1.106 -2.351 -1.089; H 0.322 -3.102 -1.817; H 2.088 0.101 -2.172; H 2.214 -1.637 -2.492; H 1.144 -0.635 -3.481; C -2.092 1.294 -1.705; N -1.605 0.932 -0.401; C -2.471 1.383 0.658; H -1.428 0.914 -2.481; H -2.162 2.386 -1.824; H -3.097 0.886 -1.886; H -3.487 0.979 0.546; H -2.095 1.061 1.631; H -2.556 2.480 0.675; C 1.280 3.301 -0.778; C 1.690 2.502 0.445; C 1.057 3.042 1.714; O 1.351 1.152 0.277; H 1.585 4.345 -0.682; H 0.195 3.264 -0.898; H 1.740 2.889 -1.678; H 2.782 2.549 0.550; H 1.368 4.073 1.896; H -0.032 3.022 1.625; H 1.346 2.436 2.574; C 0.983 -0.827 3.425; C 0.217 -1.763 2.509; C 1.086 -2.899 2.001; O -0.321 -1.054 1.429; H 1.368 -1.362 4.295; H 1.824 -0.382 2.888; H 0.335 -0.021 3.775; H -0.626 -2.191 3.069; H 0.515 -3.546 1.333; H 1.938 -2.500 1.446; H 1.464 -3.502 2.829"}}, {"species": "Ti(NMe2)2(OiPr)", "name": "bis(dimethylamido)(isopropoxo)titanium", "formula": "C7H19N2OTi", "spin": "doublet", "⟨S²⟩_in_ωB97M-V": 0.753, "starts_relaxed": {"by the learned potential": 32, "by DFT, until clearly higher": 2}, "in_PBE0-D3(BJ)": {"bonds_to_the_centre": [{"ligand": "NMe2", "count": 2, "distances_Å": {"Ti–N": 1.912}, "bond_order": 0.95, "relaxed_force_constant_N_per_m": 288, "ligand's_intrinsic_charge_e": -0.37}, {"ligand": "OiPr", "count": 1, "distances_Å": {"Ti–O": 1.793}, "bond_order": 0.97, "relaxed_force_constant_N_per_m": 381, "ligand's_intrinsic_charge_e": -0.41}], "angles_degrees": {"N–Ti–N": [123], "N–Ti–O": [118, 119]}, "centre's_charge_e": {"intrinsic": 1.16, "Bader": 1.79}, "centre's_intrinsic_spin_population": 1.1, "dipole_moment_D": 0.19, "highest_filled_level_eV": -4.78, "orbital_gap_eV": 4.1, "zero_point_energy_kJ_per_mol": 684.3, "entropy_at_298_K_J_per_mol_K": 561, "strongest_harmonic_infrared_bands_[cm⁻¹,km/mol]": [[606, 197], [994, 242], [1220, 550], [2970, 503], [3005, 182]], "atoms_Å": "Ti 0.000 0.000 0.000; C -1.549 -2.277 1.040; N -1.201 -1.484 -0.113; C -1.887 -1.931 -1.297; H -1.281 -3.334 0.899; H -1.027 -1.919 1.930; H -2.629 -2.239 1.247; H -1.659 -1.292 -2.153; H -2.977 -1.910 -1.160; H -1.611 -2.961 -1.565; C 0.644 0.434 -2.888; N 0.679 0.920 -1.533; C 1.332 2.202 -1.439; H 0.061 1.096 -3.546; H 0.199 -0.562 -2.940; H 1.655 0.359 -3.313; H 1.362 2.549 -0.404; H 0.810 2.967 -2.031; H 2.368 2.157 -1.806; C -0.515 1.230 3.702; C 0.760 1.102 2.890; C 1.473 2.433 2.738; O 0.470 0.568 1.634; H -1.010 0.262 3.792; H -0.302 1.604 4.705; H -1.203 1.922 3.211; H 1.434 0.402 3.403; H 1.751 2.840 3.712; H 2.380 2.314 2.143; H 0.821 3.153 2.237"}}, {"species": "OiPr", "name": "isopropoxyl radical", "formula": "C3H7O", "smiles": "CC(C)[O]", "spin": "doublet", "⟨S²⟩_in_ωB97M-V": 0.754}], "notes_on_the_results": {"doubts": ["ωB97M-V's reaction energy is 32 kJ/mol below CCSD(T)'s 462 (both electronic), so the main value is unsure."]}, "run_times": ["search over shapes, conformers and spins, with the learned potential OrbMol-v2, 3 runs (11 to 41 atoms): 14 to 833 s each on 4 vCPUs (AMD EPYC).", "PBE0-D3(BJ) relaxations and vibrations, in the DFT code, 2 runs (30 to 41 atoms): 884 to 1,126 s each on 16 vCPUs (AMD EPYC).", "single points in four functionals, with PBE0's charges and bond orders, in the DFT code, 2 runs (30 to 41 atoms): 438 to 452 s each on 16 vCPUs (AMD EPYC).", "PBE0-D3(BJ) relaxations and vibrations, in the DFT code (11 atoms): 35 s on 4 vCPUs (AMD EPYC).", "single points in four functionals, with PBE0's charges and bond orders, in the DFT code (11 atoms): 49 s on 4 vCPUs (AMD EPYC).", "CCSD(T) in a triple-zeta basis, and MP2 in a quadruple-zeta one, in the DFT code, 2 runs (30 to 41 atoms): 128 to 162 s each on one H200.", "CCSD(T) in a triple-zeta basis, and MP2 in a quadruple-zeta one, in the DFT code (11 atoms): 95 s on 8 vCPUs (AMD EPYC).", "PBE0-D3(BJ) single points of the two unrelaxed fragments, in the DFT code (30 atoms): 38 s on 16 vCPUs (AMD EPYC)."]}